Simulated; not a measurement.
{"formula": "MgCr4S8", "space_group": "F-43m", "property": "optical response and colour of a metal", "method": {"name": "r²SCAN", "program": "dft", "known_error": "In our tests on 21 metals, its reflectance near 633 nm missed the measured one by 4 percentage points in the median, but by 19 to 28 in copper, TiN and AuAl₂, and in an earlier test by 38 in VN."}, "notes": ["The spectrum is that of independent particles, without local fields or spin–orbit coupling. The free electrons' damping isn't calculated, but taken as 0.1 eV. The transitions between bands are smeared by 0.1 eV, and their lifetimes, which would smooth peaks and dips, are left out.", "A reflectance is a flat surface's at normal incidence, and the colour is that of its mirror reflection in daylight. They and ε are means over polarisations. The film is free-standing and has that mean ε, and the sunlight is AM1.5G. The sphere is far smaller than the wavelength, and a value for a range is a mean over photon energy.", "These are the figures of the magnetic order that is given, and can change much with that order. The plasma energy and colour can be far off if the moments are false.", "The remaining notes are on the crystal's structure and ground state.", "Without a U, r²SCAN can turn an insulating sulfide or selenide with moments into a metal, as r²SCAN did GaV₄S₈ in our tests, though most such metals had no gap in HSE06 either.", "r²SCAN can give a metal moments that are too large, or that the real one lacks, and can choose the wrong order."], "caution": "Some of these results are doubtful; see the notes after them.", "values": {"unscreened_plasma_energy_of_free_electrons_eV": null, "lowest_plasmon_eV": null, "interband_onset_eV": null, "reflectance_percent": {"450 nm": 32, "550 nm": 28, "633 nm": 24, "650 nm": 24}, "permittivity_at_633_nm": {"ε1": 7.1, "ε2": 3.7}, "interband_ε2": {"0.5 eV": 23, "0.75 eV": 13, "1 eV": 6.4, "1.25 eV": 4.1, "1.5 eV": 4.8, "2 eV": 3.6, "3 eV": 8.4, "5 eV": 7.0}, "colour_CIELAB": {"L*": 60, "a*": -3, "b*": -6, "C*": 7}, "sunlight_absorbed_by_an_opaque_piece_percent": 70, "daylight_through_a_10_nm_film_percent": 58, "absorption_of_a_small_sphere_in_water_um2_per_um3": {"400 to 700 nm": 8.6, "700 to 1350 nm": 6.8}, "mean_interband_ε2_from_800_to_2500_nm": 9.2}, "structure": {"cell": {"a": 9.926}, "sites": [["Mg", "4a", 0, 0, 0], ["Cr", "16e", 0.3817, 0.3817, 0.3817], ["S", "16e", 0.1383, 0.1383, 0.1383], ["S", "16e", 0.6197, 0.6197, 0.6197]], "relaxed_in": "r²SCAN", "starting_structure": "a calculated one from the Materials Project"}, "ground_state": {"method": "r²SCAN", "program": "dft", "energy_above_hull_meV_per_atom": 81, "magnetic_order": "ferromagnetic"}, "notes_on_the_results": {"notes": ["In this method it is a semimetal, whose few free carriers depend on how the Fermi level is smeared. Their plasma energy comes out about 0.4 eV, which is too rough to count as a value, and the plasmon gets none either.", "Up to 8 eV, the mean ε₂ of the transitions between bands has local peaks of 9.9 at 3.2 eV and 8.2 at 4.3 eV. It is already over 1 at 0.3 eV, the lowest energy that is looked at, so no onset is given.", "Between 0.5 and 5 eV, a small sphere of it in water absorbs with its most prominent peak at 1.00 eV, where its cross-section for each volume is 11 μm² per μm³ and ε is 1.1 + 6.4i. By 5 eV that cross-section has risen further, to 50. The sphere's plasmon needs ε₁ near −3.5 and a small ε₂.", "The remaining notes are on the crystal's structure and ground state.", "The Cr ions lie on a symmetry axis and, by a rough count from the net moment, may have their d level partly filled, and no run started from a Jahn–Teller distortion that alternates from ion to ion. So r²SCAN could have missed a gap that needs such a distortion, or an order of the orbitals or charges."]}, "run_times": {"this_property": ["r²SCAN single point with independent-particle optics (13 atoms, 7×7×7 k-mesh, 154 bands, k·p interpolation between the k-points, spin-polarised): 3.1 min on 4 vCPUs (Intel Xeon)."]}}